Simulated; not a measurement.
{"formula": "La2Pd4SnP3", "space_group": "P-4m2", "property": "Bader charges", "method": {"name": "r²SCAN, with Bader's analysis of the density", "program": "our DFT code", "known_error": "In our tests on over 100 crystals, our DFT code's and VASP's mean charges of an element differed by 0.01 e in the median, and by about 0.3 e at most, in perchlorates, where our DFT code's match a calculation with all the electrons."}, "notes": ["Sites are numbered by element in the order of the structure's list, and are given only where an element's atoms differ by 0.05 e or more.", "A Bader charge is not an oxidation state: in a salt it's usually smaller, and in an alloy it also counts how the atoms share the space.", "Our own script averages the atoms' charges, and gives any maximum of the density on a bond between two like atoms of a non-metal or metalloid to those atoms.", "Electrons between the atoms, as in an electride, count as an atom's unless the density has a maximum there.", "The values leave out spin–orbit coupling."], "values": {"mean_charges_e": {"La": 1.63, "Pd": -0.46, "Sn": 0.45, "P": -0.63}, "charges_of_unlike_sites_e": {"Pd1": -0.28, "Pd2": -0.27, "Pd3": -0.64}, "mean_basin_volumes_Å3": {"La": 21.0, "Pd": 18.4, "Sn": 19.7, "P": 18.5}}, "structure": {"cell": {"a": 4.226, "c": 10.698}, "sites": [["La", "2g", 0, 0.5, 0.2313], ["Pd", "1a", 0, 0, 0], ["Pd", "1b", 0.5, 0.5, 0], ["Pd", "2g", 0, 0.5, 0.6501], ["Sn", "1c", 0.5, 0.5, 0.5], ["P", "1d", 0, 0, 0.5], ["P", "2g", 0, 0.5, 0.8721]], "relaxed_in": "r²SCAN", "starting_structure": "a calculated one from the Alexandria database"}, "ground_state": {"method": "r²SCAN", "program": "our DFT code", "energy_above_hull_meV_per_atom": 111, "magnetic_order": "none"}, "run_times": {"this_property": ["Our DFT code, r²SCAN single point with Bader charges (10 atoms, 432 k-points): 34 s on 4 vCPUs (AMD EPYC)."]}}